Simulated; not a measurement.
{"formula": "Ba3CaGa4", "space_group": "C2/m", "property": "Bader charges", "method": {"name": "r²SCAN, with Bader's analysis of the density", "program": "our DFT code", "known_error": "In our tests on over 100 crystals, our DFT code's and VASP's mean charges of an element differed by 0.01 e in the median, and by about 0.3 e at most, in perchlorates, where our DFT code's match a calculation with all the electrons."}, "notes": ["A Bader charge is not an oxidation state: in a salt it's usually smaller, and in an alloy it also counts how the atoms share the space.", "Our own script averages the atoms' charges, and gives any maximum of the density on a bond between two like atoms of a non-metal or metalloid to those atoms.", "Electrons between the atoms, as in an electride, count as an atom's unless the density has a maximum there."], "caution": "The crystal's structure or ground state is in some doubt; see the notes after the results.", "structure": {"cell": {"a": 10.793, "b": 7.621, "c": 8.735, "beta": 125.2}, "sites": [["Ba", "2a", 0, 0, 0], ["Ba", "4i", 0.4506, 0, 0.701], ["Ca", "2c", 0, 0, 0.5], ["Ga", "8j", 0.231, 0.168, 0.8636]], "relaxed_in": "r²SCAN", "starting_structure": "a calculated one from the Alexandria database"}, "values": {"mean_charges_e": {"Ba": 1.16, "Ca": 1.19, "Ga": -1.17}, "mean_basin_volumes_Å3": {"Ba": 35.8, "Ca": 22.0, "Ga": 41.0}}, "ground_state": {"method": "r²SCAN", "program": "our DFT code", "energy_above_hull_meV_per_atom": 101, "magnetic_order": "ferromagnetic", "kind_of_order_is_decided_in_this_method": false}, "notes_on_the_results": {"notes": ["The remaining notes are on the crystal's structure and ground state.", "The magnetic order is undecided, since no order with opposed spins was tried. DFT often gives a metal weak moments that the real one lacks, so this one's may not be real."]}, "run_times": {"this_property": ["Our DFT code, r²SCAN single point with Bader charges (8 atoms, 336 k-points, spin-polarised): 72 s on 16 vCPUs (Intel Xeon)."]}}